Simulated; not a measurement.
{"formula": "LiFeBr3", "space_group": "Ama2", "property": "magnetic ground state among collinear orders", "method": {"name": "r²SCAN+U+rVV10 (U = 2.5 eV on Fe)", "program": "dft", "known_error": "On oxides and halides with a U in our tests, it told rightly whether a magnet has a net moment or is an antiferromagnet in 158 of 184, missed measured ordered moments by 0.3 μB on average, and gave an order to 10 of 11 that really have none. Its competing phases and elements may have used any of our builds. Put on one zero, their energies agreed within 0.13 meV per atom in nine of ten, but about one magnetic run in fifty ended in another state."}, "notes": ["The moments are spins alone, and a site's is that within a sphere whose radius is about 0.4 of its atom's shortest bond.", "A label such as Br1 counts that element's sites, in the structure's order.", "In our tests on five chlorides and bromides, the gap in r²SCAN with a U was up to 1.5 eV too narrow."], "caution": "Some of these results are doubtful; see the notes after them.", "structure": {"cell": {"a": 3.924, "b": 18.859, "c": 6.533}, "sites": [["Li", "4b", 0.25, 0.1464, 0], ["Fe", "4b", 0.25, 0.3421, -0.0228], ["Br", "4b", 0.25, 0.0918, 0.6462], ["Br", "4b", 0.25, 0.2485, 0.3053], ["Br", "4b", 0.25, 0.4142, 0.6604]], "relaxed_in": "r²SCAN+U+rVV10 (U = 2.5 eV on Fe)", "starting_structure": "a calculated one from the Alexandria database"}, "values": {"magnetic_order": "antiferromagnetic", "kind_of_order_is_decided_in_this_method": true, "net_moment_μB_per_formula_unit": 0.0, "site_moments_μB": {"Fe": [3.58, -3.58], "Br1": [0.05, -0.05], "Br3": [0.05, -0.05]}, "list_of_orders": [{"order": "the ground state's order (spins opposed in none of the Fe–Fe pairs at 3.91 Å, all at 5.17 Å, all at 6.27 Å and none at 6.55 Å)", "energy_meV_per_magnetic_atom": -11.5}, {"order": "spins opposed in none of the Fe–Fe pairs at 3.91 Å, all at 5.17 Å, none at 6.27 Å and none at 6.55 Å", "energy_meV_per_magnetic_atom": -11.1}, {"order": "spins opposed in none of the Fe–Fe pairs at 3.91 Å, half at 5.17 Å, all at 6.27 Å and all at 6.55 Å", "energy_meV_per_magnetic_atom": -7.2}, {"order": "spins opposed in none of the Fe–Fe pairs at 3.91 Å, half at 5.17 Å, none at 6.27 Å and all at 6.55 Å", "energy_meV_per_magnetic_atom": -6.9}, {"order": "spins opposed in all of the Fe–Fe pairs at 3.91 Å, half at 5.17 Å, half at 6.27 Å and none at 6.55 Å", "energy_meV_per_magnetic_atom": -4.2}, {"order": "parallel spins", "energy_meV_per_magnetic_atom": 0}]}, "ground_state": {"method": "r²SCAN+U+rVV10", "program": "dft", "energy_above_hull_meV_per_atom": 49}, "notes_on_the_results": {"notes": ["By their coarse meshes of k-points, the list's energies can be several meV off.", "The crystal's relaxation moved far from the starting structure.", "Spins are parallel out to 3.92 Å, and opposed in all of the Fe–Fe pairs at 5.16 Å and in all at 6.27 Å. The spins form alternating (010) layers, 3.5 to 6.0 Å apart.", "This is the lowest state found from 14 collinear starts. The list's distances and energies, per Fe, are from rougher runs with fewer k-points, on the structure relaxed from parallel spins. With the two compared states relaxed and with the full k-points, this state lies 11.9 meV per Fe below parallel spins. The list leaves out further states, from −2.9 up.", "The electrons with a U may settle in several states, and this is the lowest that a search found in this cell."]}}